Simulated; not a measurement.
{"series": "Loss of OH from MMe2(OH) as a radical, in the gas", "what_changes": "the central atom, M", "about": "These values are gathered from the members' own records, and the series may have further members that aren't given here. A pair of members is compared in the methods that have both. The methods disagree on it if two put it in opposite orders, each by more than any stated margin, and it's otherwise too close to tell if one is within that margin. Signs are counted likewise. A percentage is null where the mean size is within the margin. Agreement between methods doesn't show that they're right.", "quantities": [{"quantity": "the reaction's enthalpy at 298 K, in kJ/mol", "methods_and_checks": ["Single points, in Gaussian bases, on PBE0-D3(BJ) structures, with shared vibrational and spin–orbit terms. CCSD(T) is in a triple-zeta basis, with MP2's correction to quadruple zeta. A member may never have been made. The check that follows covers only the members that are marked as within it. On 36 measured main-group bond enthalpies (nearly all to H, halogens or alkyls, and none of them to Ga or In), ωB97M-V is off by a mean of 10 kJ/mol (3.1%), and passes the marks that were set beforehand."], "members": [{"member": "BMe2(OH)", "ωB97M-V": 626.6, "PBE0-D3(BJ)": 604.7, "r²SCAN-D4": 596.5, "ωB97M(2)": 627.2, "CCSD(T)": 622.6}, {"member": "AlMe2(OH)", "ωB97M-V": 552.9, "PBE0-D3(BJ)": 522.7, "r²SCAN-D4": 527.7, "ωB97M(2)": 550.2, "CCSD(T)": 549.0}, {"member": "GaMe2(OH)", "ωB97M-V": 453.6, "PBE0-D3(BJ)": 441.2, "r²SCAN-D4": 443.2, "ωB97M(2)": 462.2, "CCSD(T)": 462.3}, {"member": "InMe2(OH)", "ωB97M-V": 391.2, "PBE0-D3(BJ)": 376.0, "r²SCAN-D4": 377.4, "ωB97M(2)": 396.4, "CCSD(T)": 392.8}, {"member": "PMe2(OH)", "ωB97M-V": 408.5, "PBE0-D3(BJ)": 388.7, "r²SCAN-D4": 384.7, "ωB97M(2)": 409.3, "CCSD(T)": 401.4}, {"member": "AsMe2(OH)", "ωB97M-V": 350.8, "PBE0-D3(BJ)": 341.5, "r²SCAN-D4": 341.0, "ωB97M(2)": 359.6, "CCSD(T)": 350.4}, {"member": "SbMe2(OH)", "ωB97M-V": 345.7, "PBE0-D3(BJ)": 336.1, "r²SCAN-D4": 338.4, "ωB97M(2)": 353.2, "CCSD(T)": 345.8}, {"member": "BiMe2(OH)", "ωB97M-V": 302.7, "PBE0-D3(BJ)": 296.1, "r²SCAN-D4": 299.7, "ωB97M(2)": 310.6, "CCSD(T)": 304.8}], "agreement": {"margin": 4.0, "all methods": {"on_each_member's_sign": {"agree": 8, "disagree": 0}, "on_each_pair's_order": {"agree": 27, "disagree": 0, "too_close_to_tell": 1}}, "PBE0-D3(BJ) against ωB97M-V": {"on_each_member's_sign": {"agree": 8, "disagree": 0}, "on_each_pair's_order": {"agree": 28, "disagree": 0}, "mean_difference": -15.6, "mean_absolute_difference_as_percent_of_the_mean_size": 3.6, "mean_absolute_difference_in_changes_between_members_as_percent_of_their_mean_size": 7.2}, "r²SCAN-D4 against ωB97M-V": {"on_each_member's_sign": {"agree": 8, "disagree": 0}, "on_each_pair's_order": {"agree": 27, "disagree": 0, "too_close_to_tell": 1}, "mean_difference": -15.4, "mean_absolute_difference_as_percent_of_the_mean_size": 3.6, "mean_absolute_difference_in_changes_between_members_as_percent_of_their_mean_size": 8.9}, "ωB97M(2) against ωB97M-V": {"on_each_member's_sign": {"agree": 8, "disagree": 0}, "on_each_pair's_order": {"agree": 28, "disagree": 0}, "mean_difference": 4.59, "mean_absolute_difference_as_percent_of_the_mean_size": 1.2, "mean_absolute_difference_in_changes_between_members_as_percent_of_their_mean_size": 4.0}, "CCSD(T) against ωB97M-V": {"on_each_member's_sign": {"agree": 8, "disagree": 0}, "on_each_pair's_order": {"agree": 28, "disagree": 0}, "mean_difference": -0.362, "mean_absolute_difference_as_percent_of_the_mean_size": 0.8, "mean_absolute_difference_in_changes_between_members_as_percent_of_their_mean_size": 4.4}}}, {"quantity": "the length of the bond that breaks, in Å", "methods_and_checks": ["Relaxed in PBE0-D3(BJ), in the DFT code. On 33 measured gas-phase bond lengths, PBE0-D3(BJ) is off by a mean of 0.009 Å (0.5%), and passes the marks that were set beforehand."], "members": [{"member": "BMe2(OH)", "PBE0-D3(BJ)": 1.365}, {"member": "AlMe2(OH)", "PBE0-D3(BJ)": 1.705}, {"member": "GaMe2(OH)", "PBE0-D3(BJ)": 1.796}, {"member": "InMe2(OH)", "PBE0-D3(BJ)": 2.01}, {"member": "PMe2(OH)", "PBE0-D3(BJ)": 1.664}, {"member": "AsMe2(OH)", "PBE0-D3(BJ)": 1.81}, {"member": "SbMe2(OH)", "PBE0-D3(BJ)": 1.982}, {"member": "BiMe2(OH)", "PBE0-D3(BJ)": 2.086}]}]}